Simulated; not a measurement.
{"material": "amorphous Hf₆₃Al₁₉Zr₁₈ oxide", "family": "amorphous high-κ oxides", "design": {"base": "Hf", "second": "Zr", "second_percent": 18, "third": "Al", "third_percent": 19, "fourth": null, "fourth_percent": 0, "nitrogen": 0}, "nominal_atomic_percent": {"Al": 6.54, "Hf": 21.69, "O": 65.58, "Zr": 6.2}, "method": "One cell of this glass, which learned potentials quenched from the melt and DFT then relaxed. One cell's values scatter about the glass's. Springs kept the hot anions from pairing. So fast a quench leaves more disorder than a real glass has, and the composition may really crystallise or unmix. VASP then calculated the cells in r²SCAN+rVV10 at one k-point, without spin. A cell counts as relaxed if no force is over 0.15 eV/Å. A learned potential proposes how the ions follow a strain or a field, and directions in which it slides are pinned. That can leave one cell's modulus a fifth too high. The moduli are Voigt's averages, an upper bound. Neighbours are counted within 1.32 times the cation's usual distance to its three nearest anions, and their means are over the cations. The mean bond length averages each kind of bond's median. The formation energy is from the elements' crystals and molecules, whose runs had their own cutoff and k-meshes, with no correction. The electrons' responses are plain r²SCAN's. The spectrum is of independent electrons on a finer mesh, with the empty bands raised by HSE06's shift. Tauc's line is fitted where α is 30,000 to 200,000 per cm, and no gap is given where it ends well below the cells' lowest transitions. The index is at 633 nm, from ε∞ in a finite field, with that spectrum's dispersion.", "check_against_measurements": {"summary": "Against measurements on dense films and bulk glasses of oxides and oxynitrides, this method's mean error, and its root-mean-square error in a change, were: density 1% low and 5% (45 cases); Young's modulus 18% low and 21% (29 cases); index 1% high and 3% (34 cases); dielectric constant κ 3% low and 37% (76 cases); Tauc gap 13% low and 23% (31 cases, and 1 with no value). Over amorphous materials of all sorts, they were 1% high and 2% for 50 bond lengths, and 1% high and 13% for 53 coordination numbers. No formation energy or thermal conductivity was compared.", "properties": {"density": {"bar": "met", "least_change_taken_as_resolved": "12%"}, "Young's modulus": {"bar": "missed, with an error in a change of 21% (23% among films), against a bar of 11% and 64% for predicting no change", "least_change_taken_as_resolved": "26%"}, "refractive index": {"bar": "missed, with an error in a change of 4.1% among films, against a bar of 3.5% and 19% for predicting no change", "least_change_taken_as_resolved": "7%"}, "dielectric constant κ": {"bar": "missed, with an error in a change of 37% (45% among films), against a bar of 15% and 90% for predicting no change", "least_change_taken_as_resolved": "57%"}, "Tauc gap": {"bar": "missed, with an error in a change of 23%, against a bar of 9% and 39% for predicting no change", "least_change_taken_as_resolved": "26%"}, "mean bond length": {"bar": "missed, with an error in a change of 2.7% among films, against a bar of 2% and 22% for predicting no change", "least_change_taken_as_resolved": "4%"}, "mean coordination number": {"bar": "missed, with an error in a change of 13% (15% among films), against a bar of 10% and 69% for predicting no change", "least_change_taken_as_resolved": "17%"}}}, "atoms_in_the_cell": {"Al": 6, "Hf": 21, "O": 63, "Zr": 6}, "density_g_per_cm3": 8.147, "youngs_modulus_gpa": 148.527, "mean_coordination": 6.212, "mean_bond_length_angstrom": 2.081, "formation_energy_ev_per_atom": -3.638, "static_dielectric_constant": 20.302, "refractive_index": 2.086, "tauc_gap_ev": 5.436, "bulk_modulus_gpa": 134.455, "shear_modulus_gpa": 56.436, "electronic_dielectric_constant": 4.23, "hse06_gap_between_levels_at_gamma_ev": 5.584, "failures": [], "structure_from_the_learned_potential": {"cubic_cell_side_angstrom": 10.388, "positions_angstrom": {"Al": [[6.03, 2.561, 5.071], [1.408, 3.346, 0.218], [1.526, 6.42, 0.223], [9.732, 0.72, 5.311], [6.144, 3.425, 0.105], [6.648, 10.145, 3.081]], "Hf": [[6.529, 5.303, 2.975], [8.784, 8.041, 3.908], [4.102, 5.103, 8.808], [4.367, 2.048, 7.66], [9.124, 4.48, 5.16], [6.168, 7.003, 0.207], [3.509, 1.348, 1.614], [3.988, 8.504, 2.269], [1.576, 6.94, 4.529], [1.549, 7.458, 7.618], [3.456, 4.918, 1.834], [2.957, 9.972, 5.116], [6.316, 0.467, 0.121], [1.43, 0.17, 9.335], [1.184, 2.44, 3.817], [4.689, 9.034, 8.467], [8.942, 6.394, 8.146], [0.886, 9.779, 2.384], [6.338, 10.203, 6.075], [3.837, 4.876, 5.412], [9.011, 8.369, 0.694]], "O": [[5.261, 6.015, 4.562], [10.175, 6.737, 10.325], [6.57, 9.983, 8.191], [4.243, 0.151, 6.572], [2.549, 0.82, 3.503], [5.116, 5.367, 6.948], [5.361, 6.975, 2.126], [5.398, 8.326, 6.669], [4.914, 4.152, 2.869], [7.7, 6.335, 4.319], [2.698, 5.541, 3.674], [7.136, 9.08, 4.555], [9.49, 3.193, 6.914], [1.053, 4.934, 1.089], [2.726, 9.835, 1.249], [5.149, 10.253, 2.027], [8.458, 0.263, 6.411], [7.374, 3.852, 1.509], [9.981, 9.72, 4.231], [10.047, 0.881, 8.587], [7.751, 8.836, 2.233], [0.25, 5.959, 7.352], [7.844, 6.383, 1.469], [4.429, 9.087, 4.181], [8.181, 10.002, 10.166], [7.449, 0.954, 1.966], [10.085, 6.49, 4.72], [7.196, 3.751, 4.419], [3.061, 4.093, 10.365], [7.304, 2.167, 9.76], [0.282, 9.597, 0.474], [10.196, 7.959, 2.393], [9.773, 2.967, 0.632], [2.627, 9.03, 8.625], [5.239, 3.397, 8.869], [8.497, 4.761, 9.418], [2.35, 6.297, 9.062], [5.427, 8.878, 0.051], [6.218, 0.995, 4.322], [9.377, 2.24, 4.415], [4.579, 0.662, 9.247], [1.074, 1.249, 5.577], [0.676, 3.47, 8.978], [2.863, 6.916, 1.264], [2.182, 8.532, 3.415], [7.83, 7.582, 9.524], [2.482, 3.075, 2.338], [5.178, 2.158, 0.919], [7.967, 5.335, 6.71], [5.36, 5.104, 0.29], [4.971, 6.984, 8.941], [3.064, 3.874, 7.374], [1.993, 1.632, 0.233], [10.318, 8.487, 8.336], [1.017, 3.928, 5.199], [2.599, 6.337, 6.16], [2.313, 1.42, 7.903], [0.166, 1.311, 2.451], [9.494, 4.339, 3.016], [6.21, 1.871, 6.71], [8.112, 7.89, 6.911], [4.302, 2.915, 5.357], [1.704, 8.639, 5.916]], "Zr": [[1.216, 2.961, 7.095], [9.05, 2.795, 8.912], [9.311, 5.03, 0.995], [8.69, 2.395, 2.401], [6.45, 6.684, 6.076], [8.611, 9.599, 8.168]]}}, "structure_relaxed_by_dft": {"cubic_cell_side_angstrom": 10.366, "positions_angstrom": {"Al": [[6.021, 2.555, 5.066], [1.398, 3.34, 0.24], [1.521, 6.408, 0.206], [9.718, 0.726, 5.304], [6.149, 3.42, 0.099], [6.635, 10.122, 3.083]], "Hf": [[6.516, 5.289, 2.973], [8.761, 8.025, 3.921], [4.096, 5.092, 8.782], [4.35, 2.046, 7.646], [9.118, 4.493, 5.163], [6.154, 6.988, 0.206], [3.515, 1.361, 1.597], [3.989, 8.496, 2.237], [1.573, 6.943, 4.486], [1.538, 7.418, 7.578], [3.456, 4.926, 1.821], [2.949, 9.96, 5.1], [6.303, 0.465, 0.123], [1.453, 0.173, 9.327], [1.198, 2.443, 3.802], [4.664, 9.007, 8.451], [8.937, 6.391, 8.135], [0.882, 9.769, 2.369], [6.323, 10.171, 6.072], [3.817, 4.859, 5.379], [8.987, 8.349, 0.702]], "O": [[5.248, 6.002, 4.546], [10.148, 6.719, 10.297], [6.543, 9.962, 8.189], [4.225, 0.143, 6.571], [2.555, 0.835, 3.483], [5.097, 5.347, 6.925], [5.328, 6.931, 2.119], [5.368, 8.309, 6.654], [4.895, 4.131, 2.877], [7.693, 6.309, 4.312], [2.686, 5.532, 3.651], [7.116, 9.051, 4.55], [9.47, 3.179, 6.902], [1.054, 4.937, 1.098], [2.721, 9.83, 1.23], [5.143, 10.252, 2.021], [8.44, 0.264, 6.4], [7.366, 3.848, 1.505], [9.962, 9.708, 4.219], [10.04, 0.859, 8.58], [7.72, 8.812, 2.235], [0.259, 5.882, 7.348], [7.824, 6.38, 1.47], [4.426, 9.081, 4.157], [8.164, 9.973, 10.158], [7.444, 0.949, 1.973], [10.068, 6.49, 4.749], [7.184, 3.74, 4.414], [3.049, 4.094, 10.339], [7.299, 2.157, 9.743], [0.288, 9.564, 0.46], [10.175, 7.933, 2.4], [9.766, 2.966, 0.644], [2.603, 8.992, 8.593], [5.232, 3.384, 8.852], [8.477, 4.752, 9.4], [2.346, 6.283, 9.028], [5.397, 8.851, 0.075], [6.218, 0.99, 4.323], [9.376, 2.25, 4.415], [4.545, 0.653, 9.252], [1.086, 1.238, 5.564], [0.68, 3.463, 8.969], [2.852, 6.921, 1.241], [2.186, 8.536, 3.391], [7.806, 7.573, 9.5], [2.467, 3.08, 2.306], [5.189, 2.166, 0.917], [7.951, 5.327, 6.698], [5.361, 5.088, 0.284], [4.962, 6.969, 8.916], [3.064, 3.869, 7.354], [1.982, 1.636, 0.237], [10.251, 8.391, 8.293], [1.037, 3.927, 5.187], [2.59, 6.326, 6.121], [2.308, 1.422, 7.893], [0.169, 1.312, 2.446], [9.475, 4.347, 3.02], [6.192, 1.858, 6.703], [8.074, 7.881, 6.884], [4.285, 2.887, 5.353], [1.7, 8.615, 5.888]], "Zr": [[1.211, 2.965, 7.083], [9.04, 2.791, 8.898], [9.293, 5.024, 1.007], [8.668, 2.398, 2.415], [6.428, 6.664, 6.066], [8.589, 9.578, 8.156]]}}, "run_times": ["melt and quench on the learned potential PET-MAD-S 1.6 (with VASP's single points, to correct its pressure), 6 runs (96 to 101 atoms): 7,478 to 9,270 s each on 4 vCPUs (AMD EPYC).", "r²SCAN+rVV10 relaxation in VASP, 6 runs (96 to 101 atoms): 342 to 1,353 s each on 16 vCPUs (AMD EPYC).", "r²SCAN response to a field in VASP, 4 runs (96 to 101 atoms): 1,187 to 2,734 s each on 16 vCPUs (AMD EPYC, Intel Xeon).", "r²SCAN+rVV10 force constants in VASP, 4 runs (96 to 101 atoms): 494 to 1,132 s each on 16 vCPUs (AMD EPYC).", "r²SCAN+rVV10 elastic constants in VASP, with no result: 1,095 s on 16 vCPUs (Intel Xeon).", "HSE06 levels in VASP, 4 runs (96 to 101 atoms): 276 to 328 s each on 16 vCPUs (AMD EPYC).", "r²SCAN optical spectrum in VASP, 4 runs (96 to 101 atoms): 586 to 698 s each on 16 vCPUs (AMD EPYC, Intel Xeon).", "r²SCAN+rVV10 elastic constants in VASP, 5 runs (96 to 101 atoms): 775 to 1,505 s each on 16 vCPUs (AMD EPYC, Intel Xeon)."]}